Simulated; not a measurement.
{"material": "ZrO2 with Ge on 12.5% of the cation sites, with the dopants clustered on neighbouring sites, stress-free", "wanted": "its permittivity, stiffness and piezoelectric constants", "series": ["ZrO2 with 4 Ge on cation sites, in a cell of 32 formula units, stress-free: the dopants' arrangement changes", "ZrO2 with 4 X on cation sites, in a cell of 32 formula units, with the dopants clustered on neighbouring sites, stress-free: the element X changes"], "method": "Plane-wave PAW DFT in our DFT code, at 0 K, in a neutral periodic cell of 32 formula units, Zr28Ge4O64, with a smooth cutoff centred at 570 eV (510 in HSE06). Structures were searched with the learned potential PET-MAD, and relaxed on the forces of r²SCAN+rVV10. The search for the tetragonal phase leans against forms in which Hf and Zr lose their eighth bond, so such a form can lie lower. The cell's edges are relaxed and its angles held, but for the monoclinic one. Values in r²SCAN, PBEsol, LDA and HSE06 are each relaxed again in that functional, on its own lattice. Gaps are between the last filled and the first empty level on four k-points that include Γ, after a search for lower electronic states. Optical permittivities and Born charges are by perturbation theory, on k-points that our DFT code refines. The ions' harmonic response, the stiffness and the Berry phases are by finite differences on the k-point (¼, ¼, ¼), and in HSE06 on those four points.", "definitions": "Permittivities are relative and at fixed strain, stiffnesses are at fixed field, and piezoelectric constants are the proper ones. All are those of one domain, with no part from moving walls, hopping defects or a change of phase. Axes 1, 2 and 3 are x, y and z, which lie along or near each cell's a, b and c. In the polar phase a is the long axis, and c points along the polarisation as counted from the fluorite structure. The tetragonal phase has a cell like the fluorite's, and its fourfold axis is that of its largest shift, which is usually a. d33f is along c, with the plane across it clamped. A mean is a third of the trace. The effective polar frequency is that at which one vibration with all the Born charges' strength would give the ions' part of the permittivity. The shifts are means along axis 3, for a field or a strain along it, and linearity is tested only there. Coordinations are Hoppe's effective ones.", "known_errors": ["Mean errors of r²SCAN+rVV10 against measurements at room temperature, with marks that were set beforehand: monoclinic and polar fluorites' static permittivity, 17% on 4 values (mark 25%); bulk yttria-stabilised zirconia's static permittivity, 21% on 4 values (mark 20%) and 44% on 1 change with doping, which misses; doped tetragonal and cubic films' static permittivity, 41% on 6 values (mark 25%), which misses; yttria-stabilised zirconia's optical permittivity, 9% on 1 value (mark 10%).", "For HfO2 and its alloys alone, the sizes were off by these amounts: static permittivity −31 to +145% (8 values).", "For ZrO2 and its alloys alone, the sizes were off by these amounts: static permittivity −11 to +27% (6 values); optical permittivity +9% (1 value).", "Laboratories differ by up to about half on these permittivities. Stiffnesses, piezoelectric constants, strained films and uncompensated vacancies weren't checked against measurements.", "Against denser k-meshes, in one or two doped cells, the semilocal permittivities, stiffnesses and e33 moved by 0.2% at most, and the shears' e by under 2%, but the one k-point splits tetragonal HfO2's two equal principal values by up to 6%.", "In 16 polar cells VASP, along our DFT code's patterns of shifts, differed on average by 2.9% in the ions' part of ε33, 3.7% in e33 and 0.6% in C33.", "In 3 doped hafnias, the standard deviation between two or three quasi-random arrangements was 0 to 2% in the monoclinic phase's mean static permittivity, 1 to 5% in the polar one's, 18 to 39% in the tetragonal one's and 7 to 43% in e33.", "In 5 doped zirconias, the standard deviation between two or three quasi-random arrangements was 0 to 1% in the monoclinic phase's mean static permittivity, 1 to 10% in the polar one's, 2 to 7% in the tetragonal one's and 3 to 32% in e33."], "doubts": ["Some of these results are doubtful; see the notes after them."], "phases": {"polar orthorhombic (Pca2₁)": {"mean_static_permittivity": {"r²SCAN+rVV10": 27.1, "r²SCAN": 27.9, "PBEsol": 28.1, "LDA": 27.0, "HSE06": 26.8}, "static_permittivity_11_22_33": {"r²SCAN+rVV10": [20.2, 27.6, 33.5], "r²SCAN": [20.6, 28.7, 34.3], "PBEsol": [21.4, 29.3, 33.6], "LDA": [20.4, 27.7, 33.1], "HSE06": [20.2, 27.6, 32.6]}, "mean_optical_permittivity": {"r²SCAN+rVV10": 4.96, "r²SCAN": 4.93, "PBEsol": 5.42, "LDA": 5.4, "HSE06": 4.59}, "e33_C_per_m2": {"r²SCAN+rVV10": -1.99, "r²SCAN": -1.87, "PBEsol": -1.86, "LDA": -2.12, "HSE06": -1.88}, "e31_C_per_m2": {"r²SCAN+rVV10": -1.8, "r²SCAN": -2.12, "PBEsol": -1.74, "LDA": -1.26, "HSE06": -2.4}, "e32_C_per_m2": {"r²SCAN+rVV10": -1.84, "r²SCAN": -1.76, "PBEsol": -1.74, "LDA": -1.86, "HSE06": -1.7}, "e15_C_per_m2": {"r²SCAN+rVV10": -0.35, "r²SCAN": -0.43, "PBEsol": -0.37, "LDA": -0.25, "HSE06": -0.51}, "e24_C_per_m2": {"r²SCAN+rVV10": 0.7, "r²SCAN": 0.65, "PBEsol": 0.71, "LDA": 0.78, "HSE06": 0.51}, "d33_pm_per_V": {"r²SCAN+rVV10": -3.5, "r²SCAN": -3.2, "PBEsol": -3.4, "LDA": -4.2, "HSE06": -3.5}, "d31_pm_per_V": {"r²SCAN+rVV10": -3.8, "r²SCAN": -6.0, "PBEsol": -3.8, "LDA": -1.0, "HSE06": -8.2}, "d32_pm_per_V": {"r²SCAN+rVV10": -2.3, "r²SCAN": -1.7, "PBEsol": -2.3, "LDA": -3.0, "HSE06": -0.9}, "d15_pm_per_V": {"r²SCAN+rVV10": -7.3, "r²SCAN": -11.2, "PBEsol": -8.2, "LDA": -4.8, "HSE06": -15.7}, "d24_pm_per_V": {"r²SCAN+rVV10": 8.5, "r²SCAN": 8.1, "PBEsol": 9.1, "LDA": 9.6, "HSE06": 6.2}, "d33f_pm_per_V": {"r²SCAN+rVV10": -5.28, "r²SCAN": -5.07, "PBEsol": -5.18, "LDA": -5.59, "HSE06": -5.16}, "C11_C22_C33_GPa": {"r²SCAN+rVV10": [310, 380, 377], "r²SCAN": [280, 375, 371], "PBEsol": [302, 364, 362], "LDA": [343, 382, 380], "HSE06": [259, 383, 373]}, "C23_C13_C12_GPa": {"r²SCAN+rVV10": [135, 95, 132], "r²SCAN": [133, 81, 120], "PBEsol": [131, 96, 129], "LDA": [139, 117, 148], "HSE06": [133, 66, 113]}, "C44_C55_C66_GPa": {"r²SCAN+rVV10": [82, 49, 99], "r²SCAN": [80, 39, 93], "PBEsol": [77, 46, 96], "LDA": [82, 54, 106], "HSE06": [83, 34, 93]}, "Hill_bulk_and_shear_moduli_GPa": {"r²SCAN+rVV10": [197, 88], "r²SCAN": [184, 82], "PBEsol": [192, 84], "LDA": [211, 91], "HSE06": [175, 80]}, "gap_eV": {"r²SCAN+rVV10": 4.19, "r²SCAN": 4.19, "PBEsol": 3.56, "LDA": 3.62, "HSE06": 5.39}, "lattice_constants_A": {"r²SCAN+rVV10": [5.31, 5.004, 5.047], "r²SCAN": [5.332, 5.013, 5.061], "PBEsol": [5.296, 4.999, 5.039], "LDA": [5.243, 4.965, 5.0], "HSE06": [5.321, 4.996, 5.049]}, "what_explains_them_in_r²SCAN+rVV10": {"volume_per_cation_site_A3": 33.52, "density_g_per_cm3": 5.988, "by_element": {"Ge": {"coordination": 5.8, "bond_A": 1.923, "bader_charge_e": 2.53, "mean_born_charge_e": 4.53, "shift_against_O_pm_per_MV_per_cm": 0.5, "shift_against_O_pm_per_percent_of_strain": -0.29}, "Zr": {"coordination": 6.4, "bond_A": 2.13, "bader_charge_e": 2.69, "mean_born_charge_e": 5.35, "shift_against_O_pm_per_MV_per_cm": 1.32, "shift_against_O_pm_per_percent_of_strain": -1.43}, "O": {"coordination": 3.1, "bond_A": 2.095, "bader_charge_e": -1.33, "mean_born_charge_e": -2.62}}, "largest_shear_stress_that_the_held_shape_leaves_GPa": 0.2, "anions'_mean_polar_shift_A": 0.201, "effective_polar_frequency_per_cm": 288, "ions'_part_of_the_permittivity_33": {"linear": 28.5, "between fields of ±1 MV/cm": 28.9}, "with_the_ions_clamped": {"e33_C_per_m2": 0.5, "C33_GPa": 439}, "ions'_part_of_e33_C_per_m2": {"linear": -2.49, "between strains of ±0.5%": -2.5}}}, "tetragonal (P4₂/nmc)": {"mean_static_permittivity": {"r²SCAN+rVV10": 36.4, "r²SCAN": 39.2, "PBEsol": 39.4, "LDA": 34.3, "HSE06": 37.7}, "static_permittivity's_principal_values": {"r²SCAN+rVV10": [18.9, 43.5, 46.9], "r²SCAN": [18.9, 46.0, 52.8], "PBEsol": [20.4, 46.9, 50.8], "LDA": [20.4, 39.4, 43.0], "HSE06": [19.2, 43.1, 50.8]}, "mean_optical_permittivity": {"r²SCAN+rVV10": 4.99, "r²SCAN": 4.96, "PBEsol": 5.46, "LDA": 5.45, "HSE06": 4.63}, "Hill_bulk_and_shear_moduli_GPa": {"r²SCAN+rVV10": [193, 62]}, "gap_eV": {"r²SCAN+rVV10": 4.21, "r²SCAN": 4.21, "PBEsol": 3.58, "LDA": 3.63, "HSE06": 5.37}, "lattice_constants_A": {"r²SCAN+rVV10": [5.22, 5.049, 5.043], "r²SCAN": [5.244, 5.061, 5.054], "PBEsol": [5.199, 5.042, 5.035], "LDA": [5.133, 5.005, 5.0], "HSE06": [5.225, 5.046, 5.037]}, "share_of_Hf_and_Zr_with_eight_bonds_of_those_that_vacancies_allow": {"r²SCAN+rVV10": 0.86, "r²SCAN": 0.86, "PBEsol": 0.86, "LDA": 0.89, "HSE06": 0.86}, "what_explains_them_in_r²SCAN+rVV10": {"volume_per_cation_site_A3": 33.23, "density_g_per_cm3": 6.042, "by_element": {"Ge": {"coordination": 4.7, "bond_A": 1.845, "bader_charge_e": 2.51, "mean_born_charge_e": 4.21, "shift_against_O_pm_per_MV_per_cm": 0.9}, "Zr": {"coordination": 6.5, "bond_A": 2.141, "bader_charge_e": 2.7, "mean_born_charge_e": 5.4, "shift_against_O_pm_per_MV_per_cm": 1.64}, "O": {"coordination": 2.9, "bond_A": 2.081, "bader_charge_e": -1.34, "mean_born_charge_e": -2.62}}, "largest_shear_stress_that_the_held_shape_leaves_GPa": 1.0, "anions'_mean_tetragonal_shift_along_a_b_c_A": [0.32, 0.04, 0.02], "effective_polar_frequency_per_cm": 241, "ions'_part_of_the_permittivity_33": {"linear": 38.3, "between fields of ±1 MV/cm": 38.5}}}, "monoclinic (P2₁/c)": {"mean_static_permittivity": {"r²SCAN+rVV10": 20.4, "r²SCAN": 20.7, "PBEsol": 21.0, "LDA": 19.8, "HSE06": 19.9}, "static_permittivity's_principal_values": {"r²SCAN+rVV10": [17.0, 20.9, 23.2], "r²SCAN": [17.3, 21.2, 23.6], "PBEsol": [17.8, 21.6, 23.7], "LDA": [16.8, 20.3, 22.3], "HSE06": [16.8, 20.5, 22.5]}, "mean_optical_permittivity": {"r²SCAN+rVV10": 4.82, "r²SCAN": 4.8, "PBEsol": 5.25, "LDA": 5.23, "HSE06": 4.48}, "Hill_bulk_and_shear_moduli_GPa": {"r²SCAN+rVV10": [203, 84]}, "gap_eV": {"r²SCAN+rVV10": 4.01, "r²SCAN": 3.97, "PBEsol": 3.36, "LDA": 3.42, "HSE06": 5.15}, "lattice_constants_A": {"r²SCAN+rVV10": [5.367, 5.108, 5.072], "r²SCAN": [5.381, 5.12, 5.086], "PBEsol": [5.346, 5.102, 5.084], "LDA": [5.299, 5.064, 5.05], "HSE06": [5.366, 5.111, 5.073]}, "what_explains_them_in_r²SCAN+rVV10": {"angles_deg": [90.0, 90.0, 97.9], "volume_per_cation_site_A3": 34.43, "density_g_per_cm3": 5.83, "by_element": {"Ge": {"coordination": 5.6, "bond_A": 1.921, "bader_charge_e": 2.52, "mean_born_charge_e": 4.51, "shift_against_O_pm_per_MV_per_cm": 0.61}, "Zr": {"coordination": 6.4, "bond_A": 2.127, "bader_charge_e": 2.68, "mean_born_charge_e": 5.28, "shift_against_O_pm_per_MV_per_cm": 0.63}, "O": {"coordination": 3.2, "bond_A": 2.096, "bader_charge_e": -1.33, "mean_born_charge_e": -2.59}}, "effective_polar_frequency_per_cm": 338, "ions'_part_of_the_permittivity_33": {"linear": 16.0, "between fields of ±1 MV/cm": 16.0}}}}, "changes": {"from": "ZrO2 with Ge on 12.5% of the cation sites, stress-free", "the tetragonal phase's mean static permittivity": {"methods_agree_on_the_sign": "no", "note": "In at least one method the other case's tetragonal cell is far from its pure phase."}, "the monoclinic phase's mean static permittivity": {"r²SCAN+rVV10": -0.2, "r²SCAN": 0.1, "PBEsol": 0.4, "LDA": -0.1, "HSE06": -0.1, "methods_agree_on_the_sign": "too close to tell", "note": "In at least one method the other case's monoclinic cell is far from its pure phase."}}, "r²SCAN+rVV10_structure_of_the_polar_phase": {"cell_A": [[10.619, 0.0, 0.0], [0.0, 10.008, 0.0], [0.0, 0.0, 10.095]], "fractional_positions": {"Ge": "0.9559 0.9928 0.9881; 0.0282 0.7501 0.7475; 0.7767 0.9960 0.7554; 0.7088 0.7523 0.9923", "Zr": "0.9873 0.9843 0.5175; 0.0249 0.7636 0.2539; 0.9809 0.5077 0.9933; 0.9874 0.4958 0.4913; 0.0124 0.2603 0.7501; 0.0062 0.2482 0.2385; 0.7778 0.9874 0.2555; 0.7381 0.7631 0.5182; 0.7659 0.4990 0.7446; 0.7631 0.5044 0.2444; 0.7377 0.2568 0.9971; 0.7438 0.2537 0.4954; 0.4797 0.0003 0.9963; 0.4895 0.9934 0.5041; 0.5058 0.7554 0.7558; 0.5244 0.7577 0.2557; 0.4847 0.4853 0.0041; 0.4890 0.4926 0.4990; 0.5192 0.2563 0.7456; 0.5197 0.2564 0.2525; 0.2616 0.0017 0.7449; 0.2726 0.9888 0.2558; 0.2338 0.7540 0.0000; 0.2387 0.7571 0.5074; 0.2639 0.4876 0.7520; 0.2624 0.4885 0.2494; 0.2288 0.2516 0.0016; 0.2312 0.2575 0.4936", "O": "0.8128 0.8890 0.9088; 0.8955 0.8526 0.6619; 0.8712 0.8529 0.3903; 0.9283 0.8950 0.1393; 0.9331 0.6133 0.8175; 0.8208 0.5918 0.5707; 0.9325 0.5948 0.3175; 0.8165 0.6248 0.0668; 0.8610 0.3638 0.8655; 0.8925 0.3552 0.6153; 0.8591 0.3624 0.3647; 0.8862 0.3717 0.1145; 0.9235 0.0893 0.8312; 0.8188 0.0840 0.5950; 0.9292 0.1009 0.3520; 0.8264 0.1050 0.0872; 0.5794 0.8543 0.9099; 0.6499 0.8983 0.6595; 0.6216 0.8943 0.3890; 0.6720 0.8639 0.1379; 0.6808 0.6541 0.8344; 0.5729 0.6590 0.5844; 0.6822 0.6550 0.3429; 0.5752 0.6466 0.0823; 0.6120 0.3850 0.8728; 0.6431 0.3915 0.6227; 0.6147 0.3905 0.3747; 0.6396 0.3893 0.1229; 0.6808 0.1330 0.8271; 0.5720 0.1606 0.5694; 0.6856 0.1536 0.3238; 0.5742 0.1531 0.0774; 0.3408 0.8681 0.8746; 0.3897 0.8610 0.6279; 0.3703 0.8516 0.3800; 0.4079 0.8628 0.1282; 0.4241 0.5932 0.8338; 0.3242 0.5942 0.5810; 0.4337 0.5902 0.3236; 0.3195 0.5898 0.0769; 0.3598 0.3529 0.8771; 0.3894 0.3578 0.6264; 0.3625 0.3582 0.3770; 0.3879 0.3533 0.1279; 0.4299 0.0933 0.8179; 0.3180 0.0912 0.5678; 0.4368 0.0913 0.3280; 0.3174 0.0922 0.0763; 0.0681 0.8748 0.8948; 0.1351 0.8820 0.6441; 0.1205 0.8962 0.3891; 0.1669 0.8682 0.1440; 0.1738 0.6622 0.8181; 0.0640 0.6607 0.5835; 0.1804 0.6474 0.3424; 0.0760 0.6474 0.0865; 0.1089 0.3974 0.8729; 0.1378 0.3921 0.6218; 0.1076 0.3842 0.3704; 0.1351 0.3809 0.1239; 0.1764 0.1597 0.8236; 0.0741 0.1492 0.5837; 0.1798 0.1567 0.3165; 0.0600 0.1334 0.0619"}}, "notes_on_the_results": {"doubts": ["The polar phase's softest strain has a modulus of 48 GPa in r²SCAN+rVV10, 39 GPa in r²SCAN, 46 GPa in PBEsol, 53 GPa in LDA and 33 GPa in HSE06, so the constants d that involve it are uncertain.", "In r²SCAN+rVV10 and r²SCAN the monoclinic cell lies 25 to 26% of the way from the pure phase to the tetragonal phase, so its permittivity can be far from an undistorted one's."]}, "run_times": ["one phase's search with PET-MAD, and its r²SCAN+rVV10 relaxations in our DFT code, 6 runs (96 atoms): 192 to 477 s each on 8 vCPUs (AMD EPYC).", "r²SCAN+rVV10 relaxations and responses to fields and strains, for 3 phases, in our DFT code (96 atoms): 2,017 s on 16 vCPUs (AMD EPYC).", "the phases relaxed again in r²SCAN, in our DFT code, with steps from PET-MAD (96 atoms): 173 s on 8 vCPUs (AMD EPYC).", "r²SCAN relaxations and responses to fields and strains, for 3 phases, in our DFT code (96 atoms): 1,799 s on 16 vCPUs (Intel Xeon).", "the phases relaxed again in PBEsol, in our DFT code, with steps from PET-MAD (96 atoms): 164 s on 8 vCPUs (AMD EPYC).", "PBEsol relaxations and responses to fields and strains, for 3 phases, in our DFT code (96 atoms): 1,515 s on 16 vCPUs (AMD EPYC).", "the phases relaxed again in LDA, in our DFT code, with steps from PET-MAD (96 atoms): 193 s on 8 vCPUs (AMD EPYC).", "LDA relaxations and responses to fields and strains, for 3 phases, in our DFT code (96 atoms): 1,025 s on 16 vCPUs (AMD EPYC).", "HSE06 relaxations and responses to fields and strains, for 3 phases, in our DFT code (96 atoms): 343 s on one H200."]}